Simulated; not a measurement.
{"material": "amorphous Hf₅₆Si₂₉Sc₁₅ oxide", "nominal_atomic_percent": {"Hf": 19.15, "O": 65.81, "Sc": 5.13, "Si": 9.91}, "how_its_cells_were_made": "The learned potential PET-MAD-S 1.6 cooled 6 melts of about 100 atoms (starting temperature 4300 to 4400 K) at 94 to 98 K/ps, with its pressure corrected to DFT's, to 45% of their starting temperature, and then to 300 K in a few ps. VASP, in r²SCAN+rVV10 without spin, then relaxed each glass's atoms and volume at 0 K. Springs kept the hot anions from pairing. So fast a quench leaves more disorder than a real glass has, and the composition may really crystallise or unmix.", "cell": "Number 4 of 6. One cell's values scatter about the glass's.", "atoms_in_the_cell": {"Hf": 20, "O": 66, "Sc": 4, "Si": 10}, "structure": {"method": "A learned potential's quench, last relaxed in r²SCAN+rVV10 by our DFT code.", "cubic_cell_side_angstrom": 10.868, "positions_angstrom": {"Hf": [[0.99, 4.88, 8.97], [6.17, 6.68, 10.86], [9.72, 0.4, 10.5], [0.77, 1.03, 5.45], [2.8, 10.57, 0.66], [6.66, 4.19, 1.93], [7.25, 2.36, 10.08], [1.47, 2.71, 0.7], [6.01, 6.25, 5.15], [3.2, 4.82, 3.3], [4.13, 0.41, 6.09], [5.89, 3.11, 5.05], [3.26, 7.98, 9.61], [1.84, 9.12, 3.98], [9.32, 2.4, 7.18], [8.89, 7.6, 6.22], [10.57, 0.25, 2.67], [6.04, 10.07, 10.6], [4.92, 1.58, 2.31], [9.46, 5.2, 0.59]], "O": [[6.81, 2.29, 3.23], [6.68, 4.74, 3.96], [9.81, 0.42, 6.73], [5.32, 5.2, 0.95], [0.41, 4.45, 0.17], [8.98, 1.57, 9.1], [2.88, 4.59, 7.52], [6.05, 4.65, 6.46], [2.25, 3.32, 9.81], [1.85, 6.42, 9.96], [1.22, 0.12, 7.45], [6.96, 5.73, 9.19], [10.39, 5.61, 2.46], [10.57, 1.62, 1.04], [2.32, 8.31, 7.95], [7.67, 5.94, 1.25], [5.44, 3.22, 9.04], [10.23, 9.94, 9.13], [0.72, 1.78, 3.56], [5.43, 7.14, 6.98], [10.1, 6.84, 4.82], [3.1, 1.66, 1.43], [0.68, 6.24, 7.44], [0.12, 10.2, 4.46], [4.93, 7.91, 1.06], [0.66, 7.86, 2.81], [10.53, 2.77, 5.6], [9.95, 7.29, 0.39], [2.87, 6.45, 2.02], [4.49, 6.39, 9.58], [4.96, 10.7, 1.32], [1.88, 7.76, 5.44], [5.99, 2.47, 0.83], [4.67, 6.54, 3.62], [7.49, 8.54, 0.39], [8.87, 0.73, 3.61], [9.71, 9.84, 1.14], [5.55, 1.9, 6.75], [8.22, 3.61, 0.44], [1.76, 3.88, 2.36], [5.18, 9.76, 6.75], [8.56, 5.89, 7.03], [3.61, 8.86, 3.08], [4.8, 1.3, 4.41], [4.65, 3.56, 2.84], [7.91, 2.47, 5.49], [7.42, 7.49, 4.94], [7.64, 8.76, 7.31], [3.7, 1.12, 8.11], [9.12, 3.39, 3.2], [2.35, 2.31, 6.21], [2.53, 10.7, 5.11], [5.85, 8.56, 9.16], [3.97, 9.91, 10.02], [8.92, 7.93, 2.68], [0.19, 3.07, 8.14], [1.72, 4.64, 4.89], [1.5, 0.8, 10.34], [6.05, 0.78, 9.18], [4.02, 4.12, 5.17], [1.54, 10.36, 2.24], [10.73, 8.69, 6.92], [7.72, 0.47, 0.1], [8.01, 3.6, 8.24], [9.62, 5.35, 9.37], [2.13, 8.62, 0.33]], "Sc": [[1.18, 6.98, 0.89], [5.03, 5.14, 8.15], [1.84, 1.8, 8.54], [0.13, 3.76, 3.79]], "Si": [[2.64, 3.93, 6.05], [8.95, 8.38, 1.12], [4.09, 7.5, 2.39], [1.26, 7.63, 6.92], [8.32, 2.18, 3.9], [10.68, 10.19, 7.63], [5.13, 1.81, 8.32], [6.04, 8.58, 7.52], [10.18, 7.05, 3.25], [8.29, 5.19, 8.44]]}}, "density": {"method": "The volume that VASP's r²SCAN+rVV10 gave after the learned potential's quench.", "known_error": "It was 4% from the measured density (root mean square) in 45 oxide glasses and dense films.", "g_per_cm3": 6.58}, "thermal_conductivity": {"method": "Calculated by the harmonic theory of Allen and Feldman, in r²SCAN+rVV10 without spin, by our plane-wave PAW DFT code. That relaxed the cell's atoms again at its volume, to 0.003 eV/Å, and found its force constants by perturbation theory, at 500 eV and Γ. They were interpolated to 4×4×4 wavevectors, with the long-ranged forces of the Born charges. A mode's diffusivity sums its couplings to the others by the heat flux, and we gave that sum's delta function a Gaussian's standard deviation of 1.3 meV, which is four spacings of the lower half of the modes. The modes have Bose–Einstein statistics, and the structure is frozen at every temperature. Anharmonicity, the long free paths of sound waves, any electrons' heat and a film's interfaces are left out.", "known_error": "It usually reads low, and it failed its check on films. For about 55 bulk oxide glasses at room temperature, it gave a median 0.8 of the measured value, and 0.65 to 1.1 for eight in ten. About a quarter of those were measured as diffusivities, which we multiplied by our own heat capacities. For 19 oxide and nitride films the median was 0.8 too, but that range was 0.5 to 1.6, and it predicted the changes between one laboratory's films no better than assuming none. In–Zn and In–Ga–Zn oxides read 0.45 to 0.75, and no oxide of Hf or Zr could be checked. Other temperatures are nearly unchecked, and the cold values can be much lower still, as Si₃N₄'s was at 100 K.", "at_300_k_w_per_m_k": 0.68, "along_x_y_and_z_at_300_k_w_per_m_k": [0.657, 0.664, 0.718], "by_temperature_w_per_m_k": {"100 K": 0.337, "150 K": 0.463, "200 K": 0.557, "250 K": 0.628, "300 K": 0.68, "400 K": 0.749, "500 K": 0.79, "600 K": 0.816}}, "dielectric_response": {"method": "Perturbation theory in r²SCAN+rVV10 by our DFT code, on a shifted 2×2×2 mesh, with the ions' part from the harmonic modes at Γ. One soft mode can dominate that part in a cell.", "known_error": "These weren't themselves checked against measurements. In 356 oxide cells both constants were a median 2% above those of a method in VASP, whose static constant erred by about 25% against measured oxides. That one was 1.6 to 1.8 times too high for five of nine films with much La or Zr, and only 0.4 to 0.6 of the four highest measured constants, those of Nb₂O₅, SrTa₂O₆, LaLuO₃ and a bismuth borate.", "electronic_dielectric_constant": 3.59, "static_dielectric_constant": 12.8, "mean_born_charges_e": {"Hf": 4.79, "O": -2.21, "Sc": 3.75, "Si": 3.49}}, "run_times": ["r²SCAN+rVV10 relaxation, perturbation theory with a field and Allen–Feldman sums in our DFT code (100 atoms): 751 s on 16 vCPUs (AMD EPYC)."]}